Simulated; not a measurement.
{"formula": "C2H6CsF2Ga", "space_group": "C2/c", "property": "electric field gradients and quadrupole couplings", "method": {"name": "r²SCAN+rVV10", "program": "dft", "known_error": "In our tests on 74 crystals, 83 quadrupole couplings of various elements lay typically 10% from the measured ones, and within 25% four times in five, though small ones can be far off."}, "notes": ["The gradients are for atoms at rest. Vzz is the tensor's principal value of largest size. A coupling is the size of eQVzz/h, for the isotope's tabulated quadrupole moment Q (Stone, IAEA, INDC(NDS)-0833, 2021). A site's number counts its element's sites in the structure's order.", "Our tests had no ²H. Where water or a CH₃, NH₃ or NH₄ group turns, a measured coupling is an average, and can be far smaller.", "The remaining notes are on the crystal's structure and ground state.", "The gap in r²SCAN+rVV10 is typically 20 to 30% too narrow, by our tests."], "values": {"sites": {"Cs": {"Vzz_1e21_V_per_m2": 9.33, "asymmetry": 0.42, "isotope": "133Cs", "quadrupole_coupling_size_MHz": 0.774, "highest_NQR_line_MHz": 0.163}, "Ga": {"Vzz_1e21_V_per_m2": -20.0, "asymmetry": 0.49, "Vzz_axis": "at 89° to its shortest bond (to F)", "isotope": "69Ga", "quadrupole_coupling_size_MHz": 82.7, "highest_NQR_line_MHz": 43.0}, "C1": {"Vzz_1e21_V_per_m2": -0.99, "asymmetry": 0.21}, "C2": {"Vzz_1e21_V_per_m2": -1.06, "asymmetry": 0.11}, "H1": {"Vzz_1e21_V_per_m2": 2.91, "asymmetry": 0.03, "isotope": "2H", "quadrupole_coupling_size_MHz": 0.201, "highest_NQR_line_MHz": 0.152}, "H2": {"Vzz_1e21_V_per_m2": 2.86, "asymmetry": 0.04, "isotope": "2H", "quadrupole_coupling_size_MHz": 0.198, "highest_NQR_line_MHz": 0.15}, "H3": {"Vzz_1e21_V_per_m2": 2.92, "asymmetry": 0.04, "isotope": "2H", "quadrupole_coupling_size_MHz": 0.202, "highest_NQR_line_MHz": 0.154}, "H4": {"Vzz_1e21_V_per_m2": 2.9, "asymmetry": 0.05, "isotope": "2H", "quadrupole_coupling_size_MHz": 0.2, "highest_NQR_line_MHz": 0.153}, "H5": {"Vzz_1e21_V_per_m2": 2.84, "asymmetry": 0.06, "isotope": "2H", "quadrupole_coupling_size_MHz": 0.196, "highest_NQR_line_MHz": 0.15}, "H6": {"Vzz_1e21_V_per_m2": 2.82, "asymmetry": 0.04, "isotope": "2H", "quadrupole_coupling_size_MHz": 0.195, "highest_NQR_line_MHz": 0.148}, "F1": {"Vzz_1e21_V_per_m2": 8.64, "asymmetry": 0.12}, "F2": {"Vzz_1e21_V_per_m2": 8.02, "asymmetry": 0.18}}}, "structure": {"cell": {"a": 19.086, "b": 8.856, "c": 7.966, "beta": 112.22}, "sites": [["Cs", "8f", 0.1618, 0.146, 0.2589], ["Ga", "8f", 0.1211, 0.2839, 0.7271], ["C", "8f", 0.0273, 0.2918, 0.5111], ["C", "8f", 0.1786, 0.4395, 0.9008], ["H", "8f", 0.0207, 0.3071, 0.9476], ["H", "8f", 0.0203, 0.1829, 0.4417], ["H", "8f", 0.0261, 0.3815, 0.4161], ["H", "8f", 0.1424, 0.5059, 0.9515], ["H", "8f", 0.2072, 0.4829, 0.3411], ["H", "8f", 0.2221, 0.3848, 1.0168], ["F", "8f", 0.1091, 0.1266, 0.868], ["F", "8f", 0.1925, 0.1861, 0.6553]], "relaxed_in": "r²SCAN+rVV10", "starting_structure": "a calculated one from the Materials Project"}, "ground_state": {"method": "r²SCAN+rVV10", "program": "dft", "energy_above_hull_meV_per_atom": 54, "magnetic_order": "none"}, "notes_on_the_results": {"notes": ["By Löwdin's projections, Ga's p orbital along the axis of Vzz holds 0.56 electrons, and the two across it 0.33 each on average. These counts move charge from anions to cations, so they compare only between sites with like neighbours, and to about 0.03 electron. In our tests such counts followed large changes of a gradient, but not always those of about 10%."]}, "run_times": {"this_property": ["r²SCAN+rVV10 single point with electric field gradients (48 atoms, 60 k-points): 60 s on 16 vCPUs (Intel Xeon).", "r²SCAN+rVV10 single point (48 atoms, 60 k-points): 37 s on 16 vCPUs (AMD EPYC).", "Together these used 26 vCPU-minutes."]}}